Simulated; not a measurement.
{"formula": "LaInO3", "space_group": "Pnma", "property": "point defect", "of": {"defect": "In on La's site"}, "method": {"name": "HSE06 supercell at one k-point, with the atoms held where r²SCAN left them after a search in PBEsol, and corrected for its size", "program": "VASP 6.6.1, with our DFT code for the band gap and the permittivities, and pydefect 0.10.1 for the correction", "known_error": "This sort of defect wasn't checked systematically, but donors' levels deeper than 0.1 eV were 0.3 eV from measured ones on average, and anion vacancies' 0.5 eV; it binds localised holes less deeply than our study in r²SCAN, by up to 2 eV in the widest gaps."}, "notes": ["Charges from +2 to −2 were calculated, in a supercell of 80 atoms whose images lie 11.5 Å apart. There, at one mean-value k-point, away from Γ, VASP relaxed 16 defect structures with PBEsol, and then, with r²SCAN, the best at each charge that the defect held. A relaxation stops, often at its first step in the second functional, once it is predicted to gain under 4 meV more in the first or 8 meV in the second, and that gain is counted. One that runs out of steps may have up to 50 meV left. The size correction (after Kumagai and Oba) uses a static permittivity of 22 to 28 by axis.", "An electron that might trap itself beside it wasn't sought. This In has no valence electron left to give once the defect's charge is 0, so at +2 the further holes are on the host's atoms, some of which may have formed a new bond. Only the nearest neighbours are listed, so longer bonds may be left out.", "The remaining notes are on the crystal's structure and ground state.", "The gap in r²SCAN is typically 20 to 30% too narrow, by our tests."], "caution": "Some of these results are doubtful; see the notes after them.", "structure": {"cell": {"a": 5.95, "b": 8.251, "c": 5.735}, "sites": [["La", "4c", 0.0533, 0.25, 0.4845], ["In", "4a", 0, 0, 0], ["O", "4c", 0.4552, 0.25, 0.6129], ["O", "8d", 0.1983, 0.5597, 0.696]], "relaxed_in": "r²SCAN", "starting_structure": "a measured one from the Crystallography Open Database"}, "values": {"host_band_gap_eV": 4.3, "stable_charges": [2, 0, -2], "transition_levels": [{"charges": "+2/0", "above_valence_band_eV": 0.48, "below_conduction_band_eV": 3.82}, {"charges": "0/-2", "above_valence_band_eV": 3.51, "below_conduction_band_eV": 0.8}]}, "ground_state": {"method": "r²SCAN", "program": "our DFT code", "energy_above_hull_meV_per_atom": 0, "magnetic_order": "none"}, "notes_on_the_results": {"notes": ["VASP then ran HSE06 on five of the defect's structures and on the perfect cell, with the atoms held. Those are the states that were stable in r²SCAN or might become so, and the hybrid hasn't tested any other charge. The valence-band top is the perfect cell's highest level, moved by r²SCAN's step from its k-point to the true top, and the gap of 4.3 eV is HSE06's by our DFT code.", "As the Fermi level rises through the gap, the defect's charge goes from +2 to 0, then −2. (+2/0) lies 0.48 eV above the valence-band top and 3.82 eV below the conduction-band bottom. It takes more than one electron at once (negative U), and there the charge +1 lies 0.30 eV higher. (0/−2) lies 3.51 eV above the valence-band top and 0.80 eV below the conduction-band bottom. It takes more than one electron at once (negative U), and there the charge −1 lies 0.14 eV higher.", "Counting from the valence-band top, the study from r²SCAN's energies, in the same gap, has (+2/+1) unsettled at 0.23 eV; (+1/0) at 0.47 eV; (0/−2) at 3.52 eV. That study's energy at a charge of +1 isn't plain r²SCAN's, whose self-interaction tends to spread a carrier. The trapped hole's energy is taken from its orbital, as calculated in the same structure without that carrier.", "At a charge of 0, it has 6 O at 2.20 to 2.72 Å, where La had 6 O at 2.38 to 2.72 Å. At a charge of −2, it has 3 O at 2.34 Å, where La had 6 O at 2.38 to 2.72 Å (of which 3 O are now 3.21 to 3.27 Å away). At a charge of +2, it has 6 O at 2.13 to 2.42 Å, where La had 6 O at 2.38 to 2.72 Å, and lies 0.6 Å off the site, and one O atom has moved 1.1 Å towards the defect's site.", "At a charge of +2, HSE06 leaves a force of 1.3 eV/Å, net of any in the perfect cell, on an atom, so that state might gain up to some tenths of an eV by relaxing. With self-interaction taken out, the study in r²SCAN traps a hole 0.47 eV from the valence-band top, at a charge of +1. Methods can differ by half an eV or more on such a carrier, even on one structure.", "In the study in r²SCAN, the last hole at a charge of +2 is bound hardly more deeply, if at all, than one that traps itself in the perfect crystal, which gains 0.24 eV with its self-interaction avoided. So it may belong or pass to the host, and that charge may not be stable. HSE06 often makes so wide a gap too narrow, by a few tenths of an eV or, in the widest, by over 2 eV, so levels may lie further from one edge or both than is given, and one just inside the true gap may be missed.", "The remaining notes are on the crystal's structure and ground state.", "Only estimates put some other structures of this formula higher, so one may still be lower. They rest partly on a stored DFT result in our DFT code's r²SCAN, and partly on structures that a learned potential relaxed, and DFT didn't."]}, "run_times": {"this_property": ["Our DFT code, r²SCAN single point (20 atoms, 36 k-points): 11 s on 4 vCPUs (Intel Xeon 6975P-C).", "Our DFT code, HSE06 single point with band energies (20 atoms, 24 k-points, bands at 2 k-points): 52 s on 16 vCPUs (AMD EPYC).", "Our DFT code, r²SCAN single point with band energies (20 atoms, 64 k-points, bands at 4 k-points): 9 s on 4 vCPUs (AMD EPYC 9R45).", "Our DFT code, r²SCAN DFPT Γ-point phonons, permittivity and Born charges with their ground state (20 atoms, 36 k-points, further k-points of its own for the field's response): 1.9 min on 4 vCPUs (AMD EPYC 9R45).", "pydefect, finite-size charge corrections, 33 runs: 2 to 5 s each on 4 vCPUs, summing to 79 s.", "Its runs, timed or not, include those on the perfect crystal, and the semilocal search for the defect's structures."]}}